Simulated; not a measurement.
{"formula": "YZr2Ag", "space_group": "P4mm", "property": "magnetic ground state among collinear orders", "method": {"name": "r²SCAN", "program": "dft", "known_error": "On metals with no moment on V to Ni or in an f shell in our tests, it told rightly whether a magnet has a net moment or is an antiferromagnet in 4 of 7, gave moments to 7 of 18 that have no magnetic order, and made weak magnets' moments several times too large. Its competing phases and elements may have used any of our builds. Put on one zero, their energies agreed within 0.13 meV per atom in nine of ten, but about one magnetic run in fifty ended in another state."}, "notes": ["The moments are spins alone, and a site's is that within a sphere whose radius is about 0.4 of its atom's shortest bond.", "A label such as Zr2 counts that element's sites, in the structure's order.", "The polarisation is averaged over about 0.1 eV."], "caution": "Some of these results are doubtful; see the notes after them.", "structure": {"cell": {"a": 3.332, "c": 8.532}, "sites": [["Y", "1a", 0, 0, 0], ["Zr", "1a", 0, 0, 0.4637], ["Zr", "1b", 0.5, 0.5, 0.7056], ["Ag", "1b", 0.5, 0.5, 0.2489]], "relaxed_in": "r²SCAN", "starting_structure": "a calculated one from the Alexandria database"}, "values": {"magnetic_order": "ferromagnetic", "kind_of_order_is_decided_in_this_method": false, "net_moment_μB_per_formula_unit": 0.62, "magnetisation_T": 0.077, "site_moments_μB": {"Y": 0.18, "Zr2": 0.16}, "spin_polarisation_at_fermi_level_percent": 15, "list_of_orders": [{"order": "spins opposed in all of the Y–Zr2 pairs at 6.47 Å", "energy_meV_per_magnetic_atom": -0.1}, {"order": "parallel spins", "energy_meV_per_magnetic_atom": 0}, {"order": "no moments", "energy_meV_per_magnetic_atom": 11.9}]}, "ground_state": {"method": "r²SCAN", "program": "dft", "energy_above_hull_meV_per_atom": 108}, "notes_on_the_results": {"notes": ["By their coarse meshes of k-points, the list's energies can be several meV off.", "The magnetic order is undecided, since the lowest states are too close to rank with confidence. One of them has opposed spins and no net moment, and the values are for another. DFT often gives a metal weak moments that the real one lacks, so this one's may not be real.", "No state is clearly lower than this one, of those found from seven collinear starts. The list's distances and energies, per magnetic atom, are from rougher runs with fewer k-points, on the structure relaxed from parallel spins. With the full k-points, and relaxed only where that promised a gain, the best other state lies 0.3 meV per magnetic atom higher. One rougher run, whose opposed spins are slight within the atomic spheres, ended 2.9 meV per magnetic atom above parallel spins, and isn't counted among the other states. The atoms that count as magnetic here are all of the Y and half of the Zr."]}}